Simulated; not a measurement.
{"formula": "VB2", "space_group": "P6/mmm", "property": "phonon-limited electrical resistivity", "method": {"name": "Harmonic phonons and their coupling to the electrons by linear response in r²SCAN, without spin–orbit coupling, and then the Boltzmann equation, whose result our own script scales to the converged plasma energy", "program": "dft", "known_error": "In our tests it gave 0.35 to 1.6 times the measured resistivities of 37 compounds, and typically 0.85 times."}, "notes": ["The mesh of phonons stands for a supercell 12 Å wide. The electrons' smearing of 0.4 eV, with which the phonons were calculated, can hide a weak charge-density wave. For the sums over the Fermi surface, the phonons and their coupling were interpolated onto a much denser mesh.", "The resistivity that is given without an axis is the inverse of the conductivity's mean over directions, the mean free path is a mean too, and the plasma energy a root mean square.", "In our tests on 20 superconductors, λ in r²SCAN was typically 1.5 times the value inferred from experiment."], "caution": "Some of these results are doubtful; see the notes after them.", "structure": {"cell": {"a": 2.986, "c": 3.013}, "sites": [["V", "1a", 0, 0, 0], ["B", "2d", "1/3", "2/3", 0.5]], "relaxed_in": "r²SCAN", "starting_structure": "a measured one from the Crystallography Open Database"}, "values": {"resistivity_300K_microohm_cm": 8.0, "resistivity_by_axis_300K_microohm_cm": {"a": 9.2, "c": 6.4}, "resistivity_rise_300K_percent_per_K": 0.49, "resistivity_77K_microohm_cm": 0.31, "resistivity_of_8nm_wire_along_best_of_three_axes_300K_microohm_cm": 14, "current_weighted_mean_free_path_300K_nm": 9.6, "drude_lifetime_300K_fs": 16, "electronic_thermal_conductivity_by_wiedemann_franz_300K_W_per_m_K": 91, "plasma_energy_eV": 6.2, "plasma_energy_by_axis_eV": {"a": 5.8, "c": 6.8}, "root_mean_square_fermi_speed_1e6_m_per_s": 0.53, "states_of_both_spins_at_fermi_level_per_eV_per_atom": 0.41, "electron_phonon_coupling_lambda": 0.32, "transport_electron_phonon_coupling": 0.4, "phonon_energy_below_which_half_of_the_transport_coupling_lies_meV": 36, "phonon_energy_below_which_half_of_the_resistivity_at_77K_lies_meV": 32}, "measured": ["Measured: resistivity 16 μΩ cm (AlB2 type, 293 K).", "Measured: resistivity 13 μΩ cm.", "Measured: resistivity 13 μΩ cm (295 K, handbook value).", "Measured: resistivity 16 μΩ cm."], "ground_state": {"method": "r²SCAN", "program": "dft", "energy_above_hull_meV_per_atom": 0, "magnetic_order": "none"}, "notes_on_the_results": {"notes": ["In μΩ cm, the resistivity is 1207 times the transport coupling, λ_tr, over the square of the plasma energy in eV, times 0.75 for how fully 300 K excites the phonons, and times 0.85 for the rest: the current favours the states that scatter least, and the bands change within kT of the Fermi level. The rise with temperature and the value at 77 K are by Ziman's formula, which at 77 K lay 10 to 80% above the full Boltzmann equation in our tests.", "The wire is a square one along c, the best of three directions at right angles, whose walls scatter every electron diffusely. Wires in other directions may differ: in our two tests on cubic metals, they gave up to 7% more in NiAl, and about twice as much in ReO₃.", "The mean free path isn't scaled to the converged plasma energy, and its convergence with the mesh for the Fermi surface wasn't checked. With an eighth of the points on the mesh for the Fermi surface, the resistivity comes out within 1%, and the wire's differs by 2%. The full mesh's density of states is within 3% of the converged one. The phonons' own mesh wasn't refined."]}, "run_times": {"this_property": ["r²SCAN single point (3 atoms, 8×8×8 k-mesh): 6 s on 4 vCPUs (Intel Xeon Platinum 8259CL).", "r²SCAN relaxation (3 atoms, 1,764 k-points, 6 steps): 4 s on 4 vCPUs (AMD EPYC 9R45).", "r²SCAN relaxation (3 atoms, 22×22×22 k-mesh, 4 steps): 4 s on 16 vCPUs (AMD EPYC).", "r²SCAN DFPT electron–phonon coupling with its ground state, Boltzmann resistivity and Eliashberg equations (3 atoms, 12×12×12 k-mesh, 4×4×4 q-mesh, 32×32×32 fine k- and q-mesh): 9.5 min on 16 vCPUs (AMD EPYC).", "Together these used 2.6 vCPU-hours."]}}